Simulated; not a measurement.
{"formula": "InP", "space_group": "P6_3mc", "property": "point defect", "of": {"defect": "Si on P's site"}, "method": {"name": "r²SCAN+rVV10 supercell at one k-point, searched from several starting structures in PBEsol, corrected for its size, and set against HSE06's band edges", "program": "VASP 6.6.1, with our DFT code for the band edges and the permittivity, and pydefect 0.10.1 for the correction", "known_error": "Twenty-four acceptors' levels were 0.26 eV from measured ones on average, and mostly too deep; formation energies were 0.5 eV off for Schottky and Frenkel pairs, nearly all in halides, and a like calculation of neutral oxygen vacancies was 0.8 eV off."}, "notes": ["Charges from +3 to −1 were calculated, in a supercell of 48 atoms whose images lie 10.8 Å apart. There, at one mean-value k-point, away from Γ, VASP relaxed 15 defect structures with PBEsol, and then, with r²SCAN+rVV10, the best at each charge that the defect held. A relaxation stops, often at its first step in the second functional, once it is predicted to gain under 4 meV more in the first or 8 meV in the second, and that gain is counted. One that runs out of steps may have up to 50 meV left. The size correction (after Kumagai and Oba) uses a static permittivity of 11.8 to 12.5 by axis.", "The remaining notes are on the crystal's structure and ground state.", "The gap in r²SCAN+rVV10 is typically 20 to 30% too narrow, by our tests."], "caution": "Some of these results are doubtful; see the notes after them.", "structure": {"cell": {"a": 4.155, "c": 6.82}, "sites": [["In", "2b", "1/3", "2/3", 0], ["P", "2b", "1/3", "2/3", 0.3745]], "relaxed_in": "r²SCAN+rVV10", "starting_structure": "a calculated one from the Open Quantum Materials Database"}, "values": {"host_band_gap_eV": 1.48, "stable_charges": [0, -1], "transition_levels": [{"charges": "0/-1", "above_valence_band_eV": 0.09, "below_conduction_band_eV": 1.39, "kind": "probably a shallow acceptor"}], "formation_energy_with_fermi_level_at_valence_band_top_eV": {"0": 1.62, "-1": 1.71}, "formation_energy_with_fermi_level_in_mid_gap_eV": 0.97, "growth_for_these_energies": {"favours_the_defect": "most", "chemical_potentials_from_elements_at_0_K_eV": {"Si": 0.0, "P": -0.7}, "in_equilibrium_with": ["elemental In", "elemental Si"]}, "unpaired_electrons": {"0": 1, "-1": 0}}, "measured": ["Measured on InP (F-43m): defect level above the valence band 0.03 eV (for Si, acceptor).", "Measured on InP (F-43m): defect level above the valence band 31 meV (for Si, acceptor, approximate, deduced from luminescence)."], "ground_state": {"method": "r²SCAN+rVV10", "program": "our DFT code", "energy_above_hull_meV_per_atom": 0, "magnetic_order": "none"}, "notes_on_the_results": {"notes": ["Aligned by the mean electrostatic potential, HSE06's valence-band top lies 0.22 eV below r²SCAN+rVV10's, and its conduction-band bottom 0.12 eV above r²SCAN+rVV10's, whose gap is 1.13 eV with the supercell's settings. Unless it is said below, a deep level stays put while those edges move, so its depth changes by that edge's shift.", "At a charge of 0 the hole has a wide orbital made of the band's own states, so that hole's energy is counted from the valence-band top, and moves with it from r²SCAN to HSE06.", "At a charge of −1, it has 4 In at 2.53 Å, where P had 4 In at 2.55 Å. At a charge of 0, with one unpaired electron and 47% of the atoms' spin on one Si, one In and four P, it has 4 In at 2.53 to 2.59 Å, where P had 4 In at 2.55 Å.", "With the Fermi level at the valence-band top, the formation energy is 2.66 eV at a charge of +3, 2.26 eV at +2 and 1.82 eV at +1. By these runs those charges are never stable, and in a larger cell the defect may not keep them.", "The level (0/−1) is probably shallow, since nearly all of its depth is the correction for the cell's size. Only the nearest neighbours are listed, so longer bonds may be left out.", "Another form of this crystal is 5 meV per atom lower, so this one may be unstable to a distortion that this supercell can't hold."]}, "run_times": {"this_property": ["Our DFT code, r²SCAN single point, 2 runs (4 atoms): 5 s (144 k-points) and 6 s (486 k-points) on 4 vCPUs (AMD EPYC).", "Our DFT code, r²SCAN single point with band energies, 3 runs (4 atoms): from 6 s (245 k-points, bands at 4 k-points) to 9 s (144 k-points, bands at 3 k-points) on 4 vCPUs, summing to 23 s.", "Our DFT code, HSE06 single point (4 atoms, 196 k-points): 13 s on 16 vCPUs (AMD EPYC).", "Our DFT code, r²SCAN DFPT Γ-point phonons, permittivity and Born charges with their ground state (4 atoms, 320 k-points, 847-point k-mesh for the density and further k-points of its own for the field's response): 73 s on 4 vCPUs (AMD EPYC).", "pydefect, finite-size charge corrections, 17 runs: 1 to 3 s each on 4 vCPUs (AMD EPYC), summing to 39 s.", "Its runs, timed or not, include those on the perfect crystal, and any on an element, but not those behind its hull of competing phases."]}}